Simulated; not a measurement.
{"formula": "K4P4O12·2H2O", "space_group": "P-1", "property": "elastic stiffness", "method": {"name": "r²SCAN, from the stresses under strains of about 1% with the atoms relaxed, at 0 K", "program": "dft", "known_error": "In our tests of r²SCAN on semiconductors and insulators without moments, the bulk modulus was typically 6% from the measured one (167 crystals), and the shear modulus 4%, mostly too high (57)."}, "notes": ["The constants are the independent ones, in Voigt's notation, with x along a and y in the plane of a and b.", "The first three moduli are a polycrystal's, as Hill's means of Reuss's and Voigt's bounds, and they give the sound speeds and the Debye temperature. The hydrostatic bulk modulus is a single crystal's, in the limit of zero pressure. The minimum conductivity is Cahill's estimate of what vibrations alone would carry in the same solid fully disordered, at high temperature, and isn't the crystal's.", "An elastically stable crystal can still have unstable vibrations.", "The remaining notes are on the crystal's structure and ground state.", "The gap in r²SCAN is typically 20 to 30% too narrow, by our tests."], "values": {"bulk_modulus_GPa": 26.5, "shear_modulus_GPa": 10.5, "young_modulus_GPa": 27.7, "poisson_ratio": 0.33, "elastically_stable": true, "elastic_constants_GPa": {"C11": 36.5, "C12": 17.3, "C13": 20.1, "C22": 37.4, "C23": 25.0, "C33": 43.2, "C44": 13.7, "C55": 13.3, "C66": 9.2, "C14": 1.6, "C15": 1.1, "C16": 0.4, "C24": 0.8, "C25": 2.2, "C26": -0.8, "C34": -1.2, "C35": 1.6, "C36": 1.4, "C45": -0.2, "C46": 0.7, "C56": -1.4}, "density_g_per_cm3": 2.3, "hydrostatic_bulk_modulus_GPa": 26.0, "bulk_modulus_bounds_GPa": [26.0, 26.9], "shear_modulus_bounds_GPa": [10.0, 10.9], "universal_anisotropy_index": 0.45, "bulk_over_shear_modulus": 2.53, "young_moduli_along_x_y_z_GPa": [25.5, 21.3, 23.2], "linear_compressibilities_along_x_y_z_per_TPa": [16.9, 14.5, 7.03], "longitudinal_sound_speed_km_per_s": 4.2, "transverse_sound_speed_km_per_s": 2.14, "mean_sound_speed_km_per_s": 2.39, "debye_temperature_K": 295, "minimum_lattice_thermal_conductivity_W_per_m_K": 0.81}, "measured": ["Measured on K4P4O12(H2O)2 (amorphous): density 2.264 g/cm³ (287.65 K).", "Measured on K4P4O12(H2O)2 (amorphous): density 2.264 g/cm³ (287.65 K, printed as specific gravity)."], "structure": {"cell": {"a": 8.131, "b": 8.205, "c": 11.18, "alpha": 82.37, "beta": 84.29, "gamma": 88.85}, "sites": [["K", "2i", 0.1137, 0.202, 0.0701], ["K", "2i", 0.2139, 0.3762, 0.4258], ["K", "2i", 0.253, 0.7939, 0.552], ["K", "2i", 0.3195, 0.7184, 0.0476], ["H", "2i", 0.236, 0.0133, 0.3196], ["H", "2i", 0.4036, 0.0544, 0.3579], ["H", "2i", 0.4313, 0.3818, 0.1663], ["H", "2i", 0.48, 0.2011, 0.1826], ["P", "2i", 0.0209, 0.7859, 0.2825], ["P", "2i", 0.1254, 0.504, 0.7965], ["P", "2i", 0.2827, 0.0441, 0.7857], ["P", "2i", 0.4419, 0.3605, 0.6979], ["O", "2i", 0.0236, 0.3311, 0.8153], ["O", "2i", 0.0242, 0.6385, 0.7373], ["O", "2i", 0.0509, 0.6879, 0.3999], ["O", "2i", 0.1477, 0.902, 0.2165], ["O", "2i", 0.1517, 0.1158, 0.6923], ["O", "2i", 0.1875, 0.5155, 0.9152], ["O", "2i", 0.1989, 0.9845, 0.9072], ["O", "2i", 0.2727, 0.4696, 0.6934], ["O", "2i", 0.2856, 0.0613, 0.383], ["O", "2i", 0.3847, 0.2069, 0.7998], ["O", "2i", 0.3926, 0.9294, 0.7212], ["O", "2i", 0.4226, 0.2816, 0.1289], ["O", "2i", 0.4313, 0.5505, 0.249], ["O", "2i", 0.4776, 0.3088, 0.576]], "relaxed_in": "r²SCAN", "starting_structure": "a measured one from the Crystallography Open Database"}, "ground_state": {"method": "r²SCAN", "program": "dft", "energy_above_hull_meV_per_atom": 30, "magnetic_order": "none"}, "run_times": {"this_property": ["r²SCAN relaxation in a fixed cell for the elastic constants, 13 runs (52 atoms, 32 k-points): from 28 s (4 steps) to 4.7 min (9 steps) on 16 vCPUs, summing to 22 min."]}}